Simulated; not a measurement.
{"series": "A molecule parts over two of the surface's atoms (the etchant: HF; the surface: amorphous HfO₂ with 6.7 F per nm²; the site: 2; the cation's halogens: F₄; the atoms to which its halves are drawn: Hf and O)", "what_changes": "the proton's relay", "about": "These values are gathered from the members' own records, and the series may have further members that aren't given here. A pair of members is compared in the methods that have both. The methods disagree on it if two put it in opposite orders, each by more than any stated margin, and it's otherwise too close to tell if one is within that margin. Signs are counted likewise. A percentage is null where the mean size is within the margin. Agreement between methods doesn't show that they're right.", "quantities": [{"quantity": "the adsorption energy, in eV", "methods_and_checks": ["Plane-wave PAW DFT on slabs in the DFT code, with no zero-point terms. A learned potential proposed the structures, r²SCAN+rVV10 converged them, and any other method is a single point on those. This sort of step hasn't been checked against measurements. Where 17 saddles from the same search were set against experiments, mostly for small molecules on silicon and metals, r²SCAN+rVV10's energy from the gas was off by 0.38 eV on average (70% of their mean size), and too low in 16. RPBE has no dispersion term, so can put a state that dispersion binds, as it does a large adsorbed molecule, far too high. The methods' agreement is therefore also counted without it."], "members": [{"member": "HF", "note": "Its own record lists a doubt. Its path starts with one bond already parted, for which no saddle was located.", "r²SCAN+rVV10": -1.83, "HSE06-D3(BJ)": -1.55, "rev-vdW-DF2": -1.48, "RPBE": -0.61, "ωB97M-V": -1.61}, {"member": "H₂O", "note": "Its own record lists a doubt. Its path starts with one bond already parted, for which no saddle was located.", "r²SCAN+rVV10": -2.09, "HSE06-D3(BJ)": -1.85, "rev-vdW-DF2": -1.73, "RPBE": -0.63, "ωB97M-V": -1.89}, {"member": "none", "note": "Its own record lists a doubt. Its path starts with one bond already parted, for which no saddle was located. Its path starts after some of the surface's atoms have changed their bonds, whose barrier wasn't calculated. In its path's product the new halogen lies nearer to a second cation, Hf79.", "r²SCAN+rVV10": -1.16, "HSE06-D3(BJ)": -1.06, "rev-vdW-DF2": -0.98, "RPBE": -0.64, "ωB97M-V": -1.03}], "agreement": {"margin": 0.03, "all methods but RPBE": {"on_each_member's_sign": {"agree": 3, "disagree": 0}, "on_each_pair's_order": {"agree": 3, "disagree": 0}}, "all methods": {"on_each_member's_sign": {"agree": 3, "disagree": 0}, "on_each_pair's_order": {"agree": 0, "disagree": 0, "too_close_to_tell": 3}}, "HSE06-D3(BJ) against r²SCAN+rVV10": {"on_each_member's_sign": {"agree": 3, "disagree": 0}, "on_each_pair's_order": {"agree": 3, "disagree": 0}, "mean_difference": 0.207, "mean_absolute_difference_as_percent_of_the_mean_size": 12.2, "mean_absolute_difference_in_changes_between_members_as_percent_of_their_mean_size": 19.4}, "rev-vdW-DF2 against r²SCAN+rVV10": {"on_each_member's_sign": {"agree": 3, "disagree": 0}, "on_each_pair's_order": {"agree": 3, "disagree": 0}, "mean_difference": 0.297, "mean_absolute_difference_as_percent_of_the_mean_size": 17.5, "mean_absolute_difference_in_changes_between_members_as_percent_of_their_mean_size": 19.4}, "ωB97M-V against r²SCAN+rVV10": {"on_each_member's_sign": {"agree": 3, "disagree": 0}, "on_each_pair's_order": {"agree": 3, "disagree": 0}, "mean_difference": 0.183, "mean_absolute_difference_as_percent_of_the_mean_size": 10.8, "mean_absolute_difference_in_changes_between_members_as_percent_of_their_mean_size": 9.7}, "RPBE against r²SCAN+rVV10": {"on_each_member's_sign": {"agree": 3, "disagree": 0}, "on_each_pair's_order": {"agree": 0, "disagree": 0, "too_close_to_tell": 3}, "mean_difference": 1.07, "mean_absolute_difference_as_percent_of_the_mean_size": 63.0, "mean_absolute_difference_in_changes_between_members_as_percent_of_their_mean_size": 101.1}}}]}